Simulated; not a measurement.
{"formula": "SmAsSe", "space_group": "P4/nmm", "property": "optical response and colour of a metal", "method": {"name": "r²SCAN", "program": "our DFT code", "known_error": "In our tests on 21 metals, its reflectance near 633 nm missed the measured one by 4 percentage points in the median, but by 19 to 28 in copper, TiN and AuAl₂, and in an earlier test by 38 in VN."}, "notes": ["The spectrum is that of independent particles, without local fields or spin–orbit coupling. The free electrons' damping isn't calculated, but taken as 0.1 eV. The transitions between bands are smeared by 0.1 eV, and their lifetimes, which would smooth peaks and dips, are left out.", "The 4f electrons of Sm are held in the core, so every transition from or to them is missing.", "The lowest plasmon is taken as the first energy at which ε₁ rises through zero with an ε₂ under 2, or under 5 if that zero is sharp. The strongest peak of energy loss can lie far higher. Over 8 eV ε₁ often grazes zero, so the plasmon can be many eV wide, and another zero could have counted. Its energy hasn't been tested against measurement.", "The remaining notes are on the crystal's structure and ground state.", "Sm is calculated as trivalent, with its 4f electrons held in the core, so their moment and levels are left out. Its PAW file is pslibrary's, regenerated with an added f projector that was set by agreement with VASP.", "Sm's empty 4f level may really lie below the conduction band, and narrow the gap."], "values": {"unscreened_plasma_energy_of_free_electrons_eV": 4.94, "least_unscreened_plasma_energy_over_polarisations_eV": 0.6, "polarisation_of_plasmon_and_onset": "across c", "lowest_plasmon_eV": 17.57, "interband_onset_eV": null, "reflectance_percent": {"450 nm": 21, "550 nm": 38, "633 nm": 56, "650 nm": 58}, "permittivity_at_633_nm": {"ε1": -0.75, "ε2": 4.2}, "dip_in_reflectance": {"wavelength_nm": 480, "reflectance_percent": 20}, "interband_ε2": {"0.5 eV": 5.6, "0.75 eV": 11, "1 eV": 15, "1.25 eV": 9.5, "1.5 eV": 5.6, "2 eV": 3.8, "3 eV": 3.9, "5 eV": 9.6}, "plasmonic_quality_−ε1/ε2_at_633_nm": 0.18, "colour_CIELAB": {"L*": 69, "a*": 13, "b*": 27, "C*": 30}, "sunlight_absorbed_by_an_opaque_piece_percent": 47, "daylight_through_a_10_nm_film_percent": 60, "width_of_hyperbolic_range_eV": 1.85, "absorption_of_a_small_sphere_in_water_um2_per_um3": {"400 to 700 nm": 24, "700 to 1350 nm": 4.0}, "mean_interband_ε2_from_800_to_2500_nm": 10}, "structure": {"origin_choice": 2, "cell": {"a": 3.957, "c": 8.933}, "sites": [["Sm", "2c", 0.25, 0.25, 0.278], ["As", "2a", 0.75, 0.25, 0], ["Se", "2c", 0.25, 0.25, 0.625]], "relaxed_in": "r²SCAN", "starting_structure": "a calculated one from the Materials Project"}, "ground_state": {"method": "r²SCAN", "program": "our DFT code", "energy_above_hull_meV_per_atom": null, "magnetic_order_without_4f_moments": "none"}, "notes_on_the_results": {"notes": ["A reflectance is a flat surface's at normal incidence, and the colour is that of its mirror reflection in daylight. They and ε are means over polarisations. The film is free-standing, and the sunlight is AM1.5G. The sphere is far smaller than the wavelength, and a value for a range is a mean over photon energy. The dip is the lowest clear local minimum from 390 to 750 nm, and its place is only rough.", "The crystal is so anisotropic that the film is calculated from the whole tensor of ε, and not from its mean. The film's value is the daylight that passes through flat grains which are much wider than the wavelength, averaged over all their orientations, for unpolarised light that falls face on. A single crystal 10 nm thick would pass 55 to 70%, depending on its orientation. A film whose grains are far smaller than its thickness would pass 60%, by Bruggeman's effective medium. We haven't tested either model of the grains against a measured film, and grains of a size between them can give a value outside both.", "The free electrons' plasma energy is 4.94 eV (6.0 across c and 0.6 along c). The plasmon is given for light polarised across c, where the crystal conducts best. That polarisation's ε₁ first rises through zero at 2.43 eV, but with an ε₂ of 2.9 that is too damped to count as a plasmon. With such a loss a zero counts only if its width is under a fifth of its energy, and this one's width is 0.54 eV. The lowest zero that is sharp, or has little loss, is the plasmon at 17.57 eV.", "Up to 8 eV, the mean ε₂ of the transitions between bands has local peaks of 15 at 1.0 eV and 12 at 5.7 eV. For light polarised across c, the ε₂ of the transitions between bands is already over 1 at 0.3 eV, the lowest energy that is looked at, so no onset is given. A clear window, in which it stays under 1 just above the plasmon, is looked for only where the plasmon lies under 5 eV.", "At 633 nm, by axis, ε is −6.1 + 3.8i across c and 10 + 5.0i along c. Depending on the polarisation, it reflects 69% across c and 30% along c, a contrast of 39 points.", "Between 0.5 and 5 eV, a small sphere of it in water absorbs with its most prominent peak at 2.16 eV, where its cross-section for each volume is 50 μm² per μm³ and ε is −3.1 + 3.2i for the polarisation that absorbs most. The sphere's plasmon needs ε₁ near −3.5 and a small ε₂.", "From 0.3 eV, the lowest energy that is looked at, to 2.15 eV the crystal is hyperbolic: ε₁ is negative for one polarisation and positive for another, and in both larger in size than ε₂. The loss matters least at 0.54 eV, where ε is −119 + 31i across c and 11 + 2.7i along c. Its upper end is set by the negative ε₁, and just beyond it ε is −3.1 + 3.2i across c."]}, "run_times": {"this_property": ["Our DFT code, r²SCAN single point with independent-particle optics (6 atoms, 256 k-points, 50 empty bands): 3.7 min on 4 vCPUs (AMD EPYC)."]}}